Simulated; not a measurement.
{"formula": "HgCr2S4", "space_group": "Fd-3m", "property": "the optical frequencies, with the atoms that move in each", "method": {"name": "lattice dynamics at Γ, starting from the crystal as relaxed in PBEsol", "program": "our DFT code", "run_in": "PBEsol", "as_run": ["Our DFT code calculated the vibrations at Γ by perturbation theory in PBEsol, for the relaxed crystal, in its magnetic order."], "in_general": "The harmonic frequencies at the zone centre of the primitive cell are calculated in the ground state's own method and magnetic order, for a metal or an insulator. They leave out the longitudinal shift, anharmonicity and the rest of the zone, so they can't show that a crystal is stable. Against 15 or more crystals' measurements, r²SCAN's and HSE06's highest frequency was typically 2 or 3% off, more if soft. Our DFT code gives the force constants, or VASP the forces on displaced atoms, from which our own scripts take them. The scripts impose the crystal's symmetry and the acoustic sum rule, and find the modes.", "caveats": ["The ground state's runs didn't search the filling of the open d or f shell, so a state of lower energy, perhaps with a gap, may have been missed."]}, "notes": ["Our DFT code calculated the vibrations at Γ by perturbation theory in PBEsol, for the relaxed crystal, in its magnetic order."], "values": {"lowest_optical_vibration_at_Γ_in_cm⁻¹": 66, "highest_vibration_at_Γ_without_the_longitudinal_shift_in_cm⁻¹": 377}, "structure": {"origin_choice": 2, "cell": {"a": 10.161}, "sites": [["Hg", "8a", 0.125, 0.125, 0.125], ["Cr", "16d", 0.5, 0.5, 0.5], ["S", "32e", 0.2666, 0.2666, 0.2666]], "relaxed_in": "PBEsol", "starting_structure": "a calculated one from the Materials Project"}, "notes_on_the_results": {"notes": ["Optical vibrations at Γ in cm⁻¹, each with the element that has the largest share of its kinetic energy: 66 (×3, 97% Hg), 76 (×3, 46% Hg), 125 (×3, 55% Cr), 201 (×2, 72% Cr), 230 (×3, 64% Cr), 236 (×3, 100% S), 253 (×2, 100% S), 267 (×3, 99% S), 296 (×3, 55% S), 296 (×2, 72% S), 301 (83% Cr), 321 (×3, 53% Cr), 331 (×3, 98% S), 355 (×3, 66% S), 372 (83% S), 377 (100% S).", "Each element's frequency in cm⁻¹, if one of its atoms moved in every primitive cell, all in step, with the other atoms held, as a root mean square over sites and directions: Hg 84, Cr 249 and S 278. The root mean square of all the frequencies at Γ, with the three acoustic ones as zero, is 251 cm⁻¹."]}, "run_times": {"this_calculation": ["Our DFT code, PBEsol DFPT Γ-point phonons with their ground state (14 atoms, 7×7×7 k-mesh, spin-polarised): 5.5 min on 16 vCPUs (Intel Xeon)."]}}